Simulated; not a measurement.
{"formula": "AgTaO3", "space_group": "R3c", "property": "each d shell's own U and V, and the gap and moments with them", "method": {"name": "linear response for U and V in r²SCAN, starting from the crystal as relaxed in r²SCAN", "program": "dft", "settings": {"element": "Ta"}, "run_in": "r²SCAN+U+V", "as_run": ["The DFT code calculated U and V by linear response in r²SCAN, without spin and with no atom moved, and repeated that until they were self-consistent."], "by_quantity": ["band gap: r²SCAN with its own U and V"], "in_general": "U, the repulsion within a d shell, and V, that with the ligands' p shells, come from their occupations' response to shifted levels, self-consistently in r²SCAN, on the ground state's structure and magnetic order. A U belongs to its functional and orbitals, here the 2+ ions'. Gaps missed measured ones by 0.4 eV on average in chlorides, bromides and chalcogenides, and 1 in oxides. MnF₂'s is over 3 eV too narrow. The DFT code calculates the states, their responses and each U and V. Our own scripts take means, gaps and orbitals' shares from its outputs, and the middle of any V that it gives only as a range.", "caveats": ["U and V are calculated, but the orbitals on which they act were chosen here partly for giving gaps nearer to some measured ones, perhaps including this crystal's."]}, "notes": ["The DFT code calculated U and V by linear response in r²SCAN, without spin and with no atom moved, and repeated that until they were self-consistent.", "The d shell is full on Ag, which gets no U, since a full shell barely responds."], "structure": {"cell": {"a": 5.522, "c": 13.766}, "sites": [["Ag", "6a", 0, 0, 0], ["Ta", "6a", 0, 0, 0.2511], ["O", "18b", -0.0006, 0.4417, 0.4982]], "relaxed_in": "r²SCAN", "starting_structure": "a measured one from the Crystallography Open Database"}, "values": {"mean_U_by_linear_response_in_r²SCAN_in_eV": 3.78, "mean_V_to_the_ligands_by_linear_response_in_r²SCAN_in_eV": 1.1, "band_gap_by_r²SCAN+U+V_in_eV": 2.82, "band_gap_by_r²SCAN+U_with_its_own_U_and_no_V_in_eV": 2.8, "largest_moment_of_an_atom_by_r²SCAN+U+V_in_μB": 0}, "notes_on_the_results": {"notes": ["U: Ta 3.78 eV. V: Ta–O 1.10 eV at 1.97 to 2.01 Å.", "Raising the d levels of one Ta atom drives electrons out of its shell at 0.308 per eV with the potential held, and at 0.158 once the other electrons have responded. U is roughly the difference of those two rates' reciprocals.", "Occupations of the natural d orbitals, out of 1: Ta, 2.52 electrons, 0.32 × 2, 0.21 × 3 of each spin.", "Band gap: U and V give 2.82 eV, the same U alone gives 2.80 eV, and plain r²SCAN gives 2.28 eV.", "Within 0.3 eV of the k-mesh's band edges, the valence band is 54% Ag d and 45% O p, and the conduction band 75% Ta d and 23% other orbitals. Here d is counted on the 2+ ions' orbitals, and the other orbitals are all the rest, such as s bands and the other cations' empty shells."]}, "run_times": {"this_calculation": ["r²SCAN+U+V self-consistent Hubbard parameters by DFPT with ground states and bands (10 atoms, 2×2×2 k-mesh, 9-point q-mesh): 2.3 min on 16 vCPUs (Intel Xeon)."]}}